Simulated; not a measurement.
{"formula": "Ir2SnSb", "space_group": "Pmc2_1", "property": "electric field gradients and quadrupole couplings", "method": {"name": "r²SCAN", "program": "dft", "known_error": "These runs use's own PAW data, which differ from the ground state's."}, "notes": ["The gradients are for atoms at rest. Vzz is the tensor's principal value of largest size. A coupling is the size of eQVzz/h, for the isotope's tabulated quadrupole moment Q (Stone, IAEA, INDC(NDS)-0833, 2021). A site's number counts its element's sites in the structure's order.", "Spin–orbit coupling is left out, which can move the gradients at and beside Ir, Sn and Sb. In our tests it moved some heavy elements' by next to nothing, and Bi's in Bi₂Se₃ by over half."], "caution": "Some of these results are doubtful; see the notes after them.", "values": {"sites": {"Ir1": {"Vzz_1e21_V_per_m2": -16.2, "asymmetry": 0.73, "Vzz_axis": "towards a neighbouring Ir", "isotope": "191Ir", "quadrupole_coupling_size_MHz": 320, "highest_NQR_line_MHz": 174}, "Ir2": {"Vzz_1e21_V_per_m2": -17.4, "asymmetry": 0.34, "Vzz_axis": "towards a neighbouring Ir", "isotope": "191Ir", "quadrupole_coupling_size_MHz": 344, "highest_NQR_line_MHz": 175}, "Sn": {"Vzz_1e21_V_per_m2": 10.4, "asymmetry": 0.55}, "Sb": {"Vzz_1e21_V_per_m2": -9.49, "asymmetry": 0.8, "isotope": "121Sb", "quadrupole_coupling_size_MHz": 125, "highest_NQR_line_MHz": 34.0}}}, "structure": {"cell": {"a": 3.984, "b": 6.685, "c": 5.72}, "sites": [["Ir", "2a", 0, 0.0327, 0], ["Ir", "2b", 0.5, 0.4657, 0.0075], ["Sn", "2a", 0, 0.34, 0.2966], ["Sb", "2b", 0.5, 0.1662, 0.707]], "relaxed_in": "r²SCAN", "starting_structure": "a calculated one from the Open Quantum Materials Database"}, "ground_state": {"method": "r²SCAN", "program": "dft", "energy_above_hull_meV_per_atom": 21, "magnetic_order": "none"}, "notes_on_the_results": {"notes": ["By Löwdin's projections in the DFT code, Ir1's d orbitals hold 8.24 electrons, and dxy + dx²−y² − (dxz + dyz)/2 − dz² is +0.05, with z along the axis of Vzz; Ir2's d orbitals hold 8.25 electrons, and dxy + dx²−y² − (dxz + dyz)/2 − dz² is +0.10, with z along the axis of Vzz. These counts move charge from anions to cations, so they compare only between sites with like neighbours, and to about 0.03 electron. A positive imbalance makes Vzz more positive, but uneven p orbitals, which aren't counted, often outweigh it.", "The gradient at Ir1 and Ir2 is less sure than the known error says.", "At Sn and Sb, a coarser mesh of k-points may change the gradient by up to a quarter, or by 0.04 × 10²¹ V/m² where it is small.", "Where the asymmetry is near 1, Vzz's sign and axis say little."]}, "run_times": {"this_property": ["r²SCAN single point with electric field gradients (8 atoms, 2,640 k-points): 1.9 min on 4 vCPUs (Intel Xeon).", "r²SCAN single point with electric field gradients on a coarser k-mesh as a check (8 atoms, 1,232 k-points): 48 s on 4 vCPUs (Intel Xeon).", "r²SCAN single point (8 atoms, 588 k-points): 44 s on 4 vCPUs (AMD EPYC).", "Together these used 14 vCPU-minutes."]}}